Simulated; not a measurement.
{"formula": "Ir2ZnSi", "space_group": "Cmcm", "property": "orbital make-up of the electronic states", "method": {"name": "r²SCAN, with Löwdin's projections of the states", "program": "our DFT code", "known_error": "In our tests on 61 crystals, our DFT code and VASP agreed within 0.05 eV on a centre and 1 point on a share nine times in ten, but another choice of orbitals often changes a share by 10 to 60% of itself, and typically moves a centre by 0.1 eV, or by 0.3 for an early metal's d and 0.7 for a metal's p."}, "notes": ["Our DFT code projects the states on free atoms' orbitals, made orthogonal by Löwdin's method, and our own script averages over energy, so counts and shares are approximate.", "A shell's centre is the mean energy of the middle 80% of its filled states, over all its element's atoms, and its marks are the means around their 10% and 90% points. Its count includes its share of the bonds, so a formally empty shell has one too.", "In our tests against measurement (in arXiv:1505.05245 and arXiv:2007.11150), r²SCAN put the d states of Zn and Cd 1.6 to 3.2 eV too high.", "Energies are from the Fermi level, and states are counted down to −12 eV, or −17 for Zn 3d and Si 3p. A shell may have gaps between its marks, so its centre is a mean and needn't be a level. Weight in a distant band can pull a mark far out, and the centre too.", "Densities of states are of both spins, and are converged to about 5%, except beside narrow peaks and in dips. Those at the Fermi level are averaged over about 0.1 eV, so beside a steep edge they take in its tail.", "The rest of the states lies in shells that aren't named, such as most elements' outer s, or in no orbital, as between the atoms. Most metals' empty p shells aren't projected on, so their neighbours' counts and shares take in part of that weight.", "These states are calculated without spin–orbit coupling, which would split Ir 5d."], "caution": "The crystal's structure or ground state is in some doubt; see the notes after the results.", "structure": {"cell": {"a": 2.908, "b": 10.643, "c": 7.085}, "sites": [["Ir", "8f", 0, 0.1317, 0.025], ["Zn", "4c", 0, 0.4776, 0.25], ["Si", "4c", 0, 0.7383, 0.25]], "relaxed_in": "r²SCAN", "starting_structure": "a calculated one from the Alexandria database"}, "values": {"filled_shells": {"Ir 5d": {"electrons_per_atom": 8.2, "centre_eV": -3.47, "lower_mark_eV": -6.6, "upper_mark_eV": -1.0}, "Zn 3d": {"electrons_per_atom": 10.0, "centre_eV": -7.56, "lower_mark_eV": -8.0, "upper_mark_eV": -6.5}, "Si 3p": {"electrons_per_atom": 2.8, "centre_eV": -5.62, "lower_mark_eV": -8.9, "upper_mark_eV": -2.1}}, "states_at_the_fermi_level_per_eV_per_atom": 0.45, "mean_states_per_eV_per_atom_in_ranges_from_the_fermi_level": {"−1.5 to 0 eV": 0.5, "−0.3 to 0 eV": 0.59, "0 to 0.3 eV": 0.37, "0 to 1.5 eV": 0.32}, "shares_at_the_fermi_level_percent": {"Ir 5d": 74, "Si 3p": 9, "Zn 3d": 1, "the rest": 16}, "states_at_the_fermi_level_per_eV_per_atom_of_its_element": {"Ir 5d": 0.66, "Zn 3d": 0.015, "Si 3p": 0.16}}, "ground_state": {"method": "r²SCAN", "program": "our DFT code", "energy_above_hull_meV_per_atom": 84, "magnetic_order": "none"}, "repeats": [{"of": "the analysis of the shells", "report": ["Our own script projected VASP's r²SCAN states of our DFT code's structure on free atoms' orbitals, made orthogonal by Löwdin's method, so counts and shares are approximate.", "Filled states per atom, of the shells that this analysis covers, with their centre, and in brackets their mean energies around the 10% and the 90% mark: Ir 5d, 8.3 electrons at −3.46 eV (−6.61 to −1.03); Zn 3d, 10.0 electrons at −7.57 eV (−7.99 to −6.54); Si 3p, 2.8 electrons at −5.61 eV (−8.86 to −2.12).", "Energies are from the Fermi level, and states are counted down to −12 eV, or −17 for Zn 3d and Si 3p. A shell may have gaps between its marks, and a little weight in a distant band can pull either one far out."]}, {"of": "the analysis of the Fermi level", "report": ["Our own script projected VASP's r²SCAN states of our DFT code's structure on free atoms' orbitals, made orthogonal by Löwdin's method, so counts and shares are approximate.", "States at the Fermi level, per eV and per atom of each element: Ir 5d 0.656, Zn 3d 0.014 and Si 3p 0.165. So the states there are 74% Ir 5d, 1% Zn 3d, 9% Si 3p and 16% in other orbitals.", "All the states, of both spins, per eV and atom: 0.441 at the Fermi level. Below it they average 0.595 over 0.3 eV and 0.498 over 1.5 eV, and above it 0.367 and 0.318.", "Within 1.5 eV of the Fermi level, and averaged over about 0.1 eV, that density is highest (0.72) at the lower end of that range. It is lowest (0.24) at +0.95 eV."]}], "notes_on_the_results": {"notes": ["Within 1.5 eV of the Fermi level the density of states, per eV and atom and averaged over about 0.1 eV, is highest (0.72) at the lower end of that range. Within 1.5 eV of the Fermi level it is lowest (0.24) at +0.95 eV.", "The remaining notes are on the crystal's structure and ground state.", "Another structure of this formula, one from Alexandria in space group P4/mmm, lies 40 meV per atom below the crystal."]}, "run_times": {"this_property": ["Our DFT code, r²SCAN single point with density of states (8 atoms, 845 k-points, 5,290-point k-mesh for the density of states): 34 s on 16 vCPUs (Intel Xeon)."]}}